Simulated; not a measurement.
{"formula": "CaPdAl3", "space_group": "P2_1/m", "property": "orbital make-up of the electronic states", "method": {"name": "r²SCAN, with Löwdin's projections of the states", "program": "our DFT code", "known_error": "In our tests on 61 crystals, our DFT code and VASP agreed within 0.05 eV on a centre and 1 point on a share nine times in ten, but another choice of orbitals often changes a share by 10 to 60% of itself, and typically moves a centre by 0.1 eV, or by 0.3 for an early metal's d and 0.7 for a metal's p."}, "notes": ["Our DFT code projects the states on free atoms' orbitals, made orthogonal by Löwdin's method, and our own script averages over energy, so counts and shares are approximate.", "A shell's centre is the mean energy of the middle 80% of its filled states, over all its element's atoms, and its marks are the means around their 10% and 90% points. Its count includes its share of the bonds, so a formally empty shell has one too.", "Energies are from the Fermi level, and states are counted down to −12 eV, or −17 for Al 3p. A shell may have gaps between its marks, so its centre is a mean and needn't be a level. Weight in a distant band can pull a mark far out, and the centre too.", "Densities of states are of both spins, and are converged to about 5%, except beside narrow peaks and in dips. Those at the Fermi level are averaged over about 0.1 eV, so beside a steep edge they take in its tail.", "The rest of the states lies in shells that aren't named, such as most elements' outer s, or in no orbital, as between the atoms. Most metals' empty p shells aren't projected on, so their neighbours' counts and shares take in part of that weight.", "The empty d shell of Ca is projected on for the shares, and not for the counts.", "The d shell of Ca is wide enough to take in part of the neighbours' states, so its weight at the Fermi level can be too high."], "values": {"filled_shells": {"Pd 4d": {"electrons_per_atom": 9.4, "centre_eV": -4.24, "lower_mark_eV": -5.5, "upper_mark_eV": -2.6}, "Al 3p": {"electrons_per_atom": 2.3, "centre_eV": -3.08, "lower_mark_eV": -7.0, "upper_mark_eV": -0.6}}, "states_at_the_fermi_level_per_eV_per_atom": 0.43, "mean_states_per_eV_per_atom_in_ranges_from_the_fermi_level": {"−1.5 to 0 eV": 0.44, "−0.3 to 0 eV": 0.4, "0 to 0.3 eV": 0.41, "0 to 1.5 eV": 0.32}, "shares_at_the_fermi_level_percent": {"Al 3p": 53, "Ca 3d": 21, "Pd 4d": 9, "the rest": 16}, "states_at_the_fermi_level_per_eV_per_atom_of_its_element": {"Ca 3d": 0.46, "Pd 4d": 0.2, "Al 3p": 0.39}}, "structure": {"cell": {"a": 6.782, "b": 4.178, "c": 7.134, "beta": 107.17}, "sites": [["Ca", "2e", 0.1879, 0.25, 0.1746], ["Pd", "2e", 0.4639, 0.25, 0.736], ["Al", "2e", 0.0835, 0.25, 0.6384], ["Al", "2e", 0.6592, 0.25, 0.4798], ["Al", "2e", 0.6581, 0.25, 0.1008]], "relaxed_in": "r²SCAN", "starting_structure": "a calculated one from the Alexandria database"}, "ground_state": {"method": "r²SCAN", "program": "our DFT code", "energy_above_hull_meV_per_atom": 71, "magnetic_order": "none"}, "notes_on_the_results": {"notes": ["Within 1.5 eV of the Fermi level the density of states, per eV and atom and averaged over about 0.1 eV, is highest (0.52) at −1.45 eV. Within 1.5 eV of the Fermi level it is lowest (0.26) at +1.40 eV."]}, "run_times": {"this_property": ["Our DFT code, r²SCAN single point with density of states, 2 runs (10 atoms, 270 k-points, 1,600-point k-mesh for the density of states): 23 to 40 s each on 16 vCPUs (Intel Xeon).", "Of these, the runs added for the analysis of the shells (methods run: r²SCAN) used 11 vCPU-minutes.", "Of these, the runs added for the analysis of the Fermi level (methods run: r²SCAN) used 6.1 vCPU-minutes.", "A calculation may also rest on runs that weren't added for it."]}}